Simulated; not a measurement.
{"formula": "CuMg2(PO4)2", "space_group": "P-1", "property": "infrared spectrum", "method": {"name": "r²SCAN, from the harmonic vibrations at Γ and the Born charges, with those charges from Berry phases, and with the electronic permittivity in HSE06", "program": "dft", "known_error": "In our tests of r²SCAN on 200 measured infrared and Raman lines of 41 crystals, half of the frequencies were within 1.6% and nine in ten within 7%, soft ones worst, but no intensity was compared with a measurement; none of those tests was on a magnet."}, "notes": ["In our tests HSE06's electronic permittivity was 5% below the measured one in MnO, and 7 to 25% below PBEsol+U's in four oxides.", "By symmetry, the optical modes are 18Ag, seen in Raman spectra alone; and 18Au, seen in infrared spectra alone.", "Only a few kinds of bond are examined in naming a mode's motion, so it may also stretch others.", "The lines are at their harmonic, transverse frequencies. Stability away from Γ wasn't calculated. Intensities are areas, averaged over directions and for a mole of the formula as it's written. A relative one has the largest as 100, and is null where symmetry forbids the line. Only the main shares of the kinetic energy are given.", "The remaining notes are on the crystal's structure and ground state.", "r²SCAN can choose the wrong magnetic order, or give one to a crystal that really has none."], "caution": "Some of these results are doubtful; see the notes after them.", "structure": {"cell": {"a": 4.836, "b": 5.248, "c": 6.42, "alpha": 71.35, "beta": 86.95, "gamma": 68.59}, "sites": [["Cu", "1a", 0, 0, 0], ["Mg", "2i", 0.2849, 0.2459, 0.3082], ["P", "2i", 0.3604, 0.3538, 0.7745], ["O", "2i", 0.1491, 0.6606, 0.6621], ["O", "2i", 0.2377, 0.2232, -0.0041], ["O", "2i", 0.3312, 0.6402, 0.1724], ["O", "2i", 0.399, 0.1586, 0.6316]], "relaxed_in": "r²SCAN", "starting_structure": "a calculated one from the Open Quantum Materials Database"}, "values": {"infrared_active_lines": 18, "strongest_line_cm-1": 970, "its_intensity_km_per_mol": 1590, "total_intensity_km_per_mol": 8050, "highest_polar_longitudinal_frequency_cm-1": 1203, "lines": [{"frequency_cm-1": 133, "symmetry": "Au", "relative_intensity": 2, "raman_active": false, "kinetic_energy": "Cu 68%, O 22%"}, {"frequency_cm-1": 142, "symmetry": "Ag", "relative_intensity": null, "raman_active": true, "kinetic_energy": "O 70%, P 16%"}, {"frequency_cm-1": 188, "symmetry": "Ag", "relative_intensity": null, "raman_active": true, "kinetic_energy": "O 41%, Mg 40%, P 19%"}, {"frequency_cm-1": 189, "symmetry": "Au", "relative_intensity": 4, "raman_active": false, "kinetic_energy": "O 63%, Cu 27%", "motion": "turns PO₄ groups"}, {"frequency_cm-1": 205, "symmetry": "Ag", "relative_intensity": null, "raman_active": true, "kinetic_energy": "O 91%", "motion": "turns PO₄ groups"}, {"frequency_cm-1": 221, "symmetry": "Ag", "relative_intensity": null, "raman_active": true, "kinetic_energy": "O 54%, P 28%, Mg 18%", "motion": "shifts PO₄ groups"}, {"frequency_cm-1": 229, "symmetry": "Au", "relative_intensity": 0, "raman_active": false, "kinetic_energy": "Cu 53%, O 28%, Mg 16%"}, {"frequency_cm-1": 248, "symmetry": "Ag", "relative_intensity": null, "raman_active": true, "kinetic_energy": "O 60%, Mg 23%, P 17%"}, {"frequency_cm-1": 255, "symmetry": "Au", "relative_intensity": 13, "raman_active": false, "kinetic_energy": "O 67%, Cu 22%"}, {"frequency_cm-1": 287, "symmetry": "Au", "relative_intensity": 0, "raman_active": false, "kinetic_energy": "O 76%", "motion": "turns PO₄ groups"}, {"frequency_cm-1": 304, "symmetry": "Ag", "relative_intensity": null, "raman_active": true, "kinetic_energy": "O 54%, Mg 45%"}, {"frequency_cm-1": 305, "symmetry": "Au", "relative_intensity": 19, "raman_active": false, "kinetic_energy": "Mg 67%, O 19%"}, {"frequency_cm-1": 326, "symmetry": "Ag", "relative_intensity": null, "raman_active": true, "kinetic_energy": "Mg 53%, O 38%"}, {"frequency_cm-1": 334, "symmetry": "Au", "relative_intensity": 37, "raman_active": false, "kinetic_energy": "Mg 49%, O 33%"}, {"frequency_cm-1": 393, "symmetry": "Ag", "relative_intensity": null, "raman_active": true, "kinetic_energy": "Mg 47%, O 41%", "motion": "stretches Mg–O"}, {"frequency_cm-1": 408, "symmetry": "Au", "relative_intensity": 17, "raman_active": false, "kinetic_energy": "O 47%, Mg 35%", "motion": "stretches Mg–O"}, {"frequency_cm-1": 419, "symmetry": "Au", "relative_intensity": 15, "raman_active": false, "kinetic_energy": "O 49%, Mg 21%, Cu 17%", "motion": "stretches Mg–O"}, {"frequency_cm-1": 426, "symmetry": "Au", "relative_intensity": 18, "raman_active": false, "kinetic_energy": "O 81%, Mg 16%", "motion": "bends PO₄ groups"}, {"frequency_cm-1": 443, "symmetry": "Ag", "relative_intensity": null, "raman_active": true, "kinetic_energy": "O 92%", "motion": "bends PO₄ groups"}, {"frequency_cm-1": 450, "symmetry": "Ag", "relative_intensity": null, "raman_active": true, "kinetic_energy": "O 58%, Mg 35%", "motion": "stretches Mg–O"}, {"frequency_cm-1": 488, "symmetry": "Ag", "relative_intensity": null, "raman_active": true, "kinetic_energy": "O 89%", "motion": "bends PO₄ groups"}, {"frequency_cm-1": 529, "symmetry": "Au", "relative_intensity": 8, "raman_active": false, "kinetic_energy": "O 80%", "motion": "bends PO₄ groups"}, {"frequency_cm-1": 564, "symmetry": "Au", "relative_intensity": 18, "raman_active": false, "kinetic_energy": "O 70%, P 23%", "motion": "bends PO₄ groups"}, {"frequency_cm-1": 583, "symmetry": "Ag", "relative_intensity": null, "raman_active": true, "kinetic_energy": "O 74%, P 24%", "motion": "bends PO₄ groups"}, {"frequency_cm-1": 617, "symmetry": "Au", "relative_intensity": 28, "raman_active": false, "kinetic_energy": "O 80%, P 17%", "motion": "bends PO₄ groups"}, {"frequency_cm-1": 619, "symmetry": "Ag", "relative_intensity": null, "raman_active": true, "kinetic_energy": "O 79%, P 18%", "motion": "bends PO₄ groups"}, {"frequency_cm-1": 627, "symmetry": "Au", "relative_intensity": 23, "raman_active": false, "kinetic_energy": "O 79%, P 16%", "motion": "bends PO₄ groups"}, {"frequency_cm-1": 634, "symmetry": "Ag", "relative_intensity": null, "raman_active": true, "kinetic_energy": "O 84%", "motion": "bends PO₄ groups"}, {"frequency_cm-1": 940, "symmetry": "Ag", "relative_intensity": null, "raman_active": true, "kinetic_energy": "O 86%", "motion": "stretches P–O"}, {"frequency_cm-1": 941, "symmetry": "Au", "relative_intensity": 27, "raman_active": false, "kinetic_energy": "O 89%", "motion": "stretches P–O"}, {"frequency_cm-1": 964, "symmetry": "Ag", "relative_intensity": null, "raman_active": true, "kinetic_energy": "O 69%, P 31%", "motion": "stretches P–O antisymmetrically"}, {"frequency_cm-1": 970, "symmetry": "Au", "relative_intensity": 100, "raman_active": false, "kinetic_energy": "O 69%, P 31%", "motion": "stretches P–O antisymmetrically"}, {"frequency_cm-1": 1007, "symmetry": "Au", "relative_intensity": 88, "raman_active": false, "kinetic_energy": "O 62%, P 38%", "motion": "stretches P–O antisymmetrically"}, {"frequency_cm-1": 1070, "symmetry": "Ag", "relative_intensity": null, "raman_active": true, "kinetic_energy": "O 63%, P 37%", "motion": "stretches P–O antisymmetrically"}, {"frequency_cm-1": 1113, "symmetry": "Ag", "relative_intensity": null, "raman_active": true, "kinetic_energy": "O 59%, P 41%", "motion": "stretches P–O antisymmetrically"}, {"frequency_cm-1": 1116, "symmetry": "Au", "relative_intensity": 88, "raman_active": false, "kinetic_energy": "O 58%, P 42%", "motion": "stretches P–O antisymmetrically"}]}, "ground_state": {"method": "r²SCAN", "program": "dft", "energy_above_hull_meV_per_atom": 0, "magnetic_order": "ferromagnetic", "kind_of_order_is_decided_in_this_method": false}, "notes_on_the_results": {"notes": ["The second strongest line, at 1007 cm⁻¹, is 88% as strong as the strongest, so a small error could make them change places.", "The Born charges, as means over directions and each element's atoms, are 1.89 for Cu, 2.20 for Mg, 3.43 for P and −1.64 for O. A line's dipole needn't follow from the mean Born charges, since their principal values run from 1.04 to 2.53 for Cu and from −2.56 to −0.99 for O.", "The remaining notes are on the crystal's structure and ground state.", "The magnetic order is undecided, since the lowest states are too close to rank with confidence.", "The gap depends on the order: in r²SCAN and on the same k-points, another state, with opposed spins and no net moment, has a gap that is 0.07 eV wider.", "Without a U, the gap in r²SCAN of a compound with moments on an open d shell can be several times too narrow."]}, "run_times": {"this_property": ["r²SCAN finite-difference Γ-point phonons with their ground state (13 atoms, 120 k-points, spin-polarised): 5.1 min on 16 vCPUs (Intel Xeon).", "r²SCAN single point with Berry-phase polarisation, 40 runs (13 atoms, 180 k-points, spin-polarised): 8 to 31 s each on 16 vCPUs, summing to 11 min.", "HSE06 single point (13 atoms, 36 k-points, spin-polarised): 28 s on 16 vCPUs (Intel Xeon).", "HSE06 DFPT permittivity and Born charges with their ground state (13 atoms, 36 k-points, further k-points of its own for the field's response, spin-polarised): 9.6 min on 16 vCPUs (Intel Xeon).", "Together these used 7.0 vCPU-hours."]}}